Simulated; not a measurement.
{"formula": "Fe2CrAl", "space_group": "Fm-3m", "property": "phonon-limited electrical resistivity", "method": {"name": "An attempt at harmonic phonons and their coupling to each spin's electrons by linear response in PBEsol, without spin–orbit coupling, and then at the Boltzmann equation with the spins held as they came out, whose result our own script scales to the converged plasma energies", "program": "dft"}, "notes": ["Magnons and disorder of the spins are left out. They add to the resistivity and mix the two spins' currents, the more so the nearer the ordering temperature is, which isn't calculated here.", "These numbers are for spins that are held in order, which can itself make directions differ. If the real crystal orders only below 300 K, or not at all, then at 300 K its current isn't polarised, and any disordered moments may scatter more than the phonons do.", "It's in PBEsol since we don't run r²SCAN's linear response on magnets.", "The remaining notes are on the crystal's structure and ground state.", "r²SCAN puts the magnetic metals Cr, Fe and Co too low in energy beside many of their compounds, so one that has been made can seem unstable, most of all where that element is among its competing phases.", "r²SCAN can give a metal moments that are too large, or that the real one lacks, and can choose the wrong order."], "caution": "Some of these results are doubtful; see the notes after them.", "structure": {"cell": {"a": 5.778}, "sites": [["Fe", "8c", 0.25, 0.25, 0.25], ["Cr", "4a", 0, 0, 0], ["Al", "4b", 0.5, 0.5, 0.5]], "relaxed_in": "r²SCAN", "starting_structure": "a calculated one from the Materials Project"}, "values": {"resistivity_300K_microohm_cm": null}, "ground_state": {"method": "r²SCAN", "program": "dft", "energy_above_hull_meV_per_atom": 178, "magnetic_order": "antiferromagnetic"}, "notes_on_the_results": {"notes": ["No value is given. PBEsol loses or turns 92% of its moments, so the response would be of another state than the ground state's. Either state may be the real one.", "The run's numbers follow all the same. They may be far off.", "The DFT code relaxed the crystal again in PBEsol, starting from the ground state's magnetic order, where its volume is 9.2% smaller. The moments within its atoms' spheres are 86% below the ground state's. Linear response gave its harmonic phonons and their coupling to each spin's electrons, on a mesh that stands for a supercell 11 Å wide.", "With the spins held as they came out, the Boltzmann equation gives a perfect crystal 152 μΩ cm from phonons at 300 K, as the inverse of its mean conductivity. It is 141 in the plane of a and b, and 183 along c. The mean free path, weighted by the current, is 1.42 nm. That is so short that a real crystal's resistivity would begin to saturate.", "Carriers, in PBEsol: those of each spin have a plasma energy of 1.29 eV and 0.50 states per eV per atom, with λ = 0.42 and λ_tr = 0.45. λ_tr counts each collision by how much it turns the current.", "The two spins conduct alike along every direction, so the current isn't polarised.", "By Drude's formula, the resistivity is scaled from the plasma energies on the Fermi surface's mesh to the converged ones. On half as many points along each axis of that mesh, it differs by up to 2%. For any spin that carries much of the current, the full mesh's density of states is within 3% of the converged one. The phonons' own mesh wasn't refined. At q = (0.5, 0.5, 0), q = (0.5, 0.5, 0.5), q = (1, 0, 0) and q = (1, 0, 0.5) in the reciprocal axes of the cell that is given, where a distortion would double the magnetic cell, the phonons are merely interpolated, so an instability there could be missed.", "The remaining notes are on the crystal's structure and ground state.", "In its magnetic order, a distortion strains the crystal by up to 0.6% and shifts atoms by up to 0.06 Å, which is averaged out in the structure that is given."], "on_the_method": {"known_error": "It leaves out magnons and disorder of the spins, and in our tests it gave 0.24 to 0.79 times the measured resistivities of seven magnets that are ordered at 300 K, and Fe's current a polarisation of 21%, against 77% measured in a film (arXiv:2412.20531). Those runs had passed the checks that this one failed."}}, "run_times": {"this_property": ["PBEsol single point, 2 runs (8 atoms, spin-polarised): 7 s (96 k-points) and 15 s (972 k-points) on 4 vCPUs (AMD EPYC).", "PBEsol relaxation, 2 runs (8 atoms, spin-polarised): 21 s (392 k-points, 7 steps) and 26 s (490 k-points, 4 steps) on 4 vCPUs (AMD EPYC).", "PBEsol DFPT electron–phonon coupling with its ground state and Boltzmann resistivity (8 atoms, 486 k-points, 18-point q-mesh, 9,216-point fine k- and q-mesh, spin-polarised): 25 min on 60 vCPUs (Intel Xeon).", "Together these used 25 vCPU-hours."]}}